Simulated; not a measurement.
{"formula": "Na4BaP2", "space_group": "R-3m", "property": "refractive index and optical absorption", "method": {"name": "r²SCAN+rVV10 by independent particles, moved to HSE06's gap, without excitons, local fields, phonons or spin–orbit coupling", "program": "dft", "known_error": "In our tests on 54 crystals with direct gaps over 1.2 eV, it missed the refractive index measured below the gap by 3% on average, while Abbe numbers were about a quarter too high, and absorption near the edge was often only half the measured."}, "notes": ["The onsets share the error of HSE06's gap. In our tests on 150 semiconductors to which it gave 1 to 4 eV, HSE06 missed the measured gap by 0.3 eV on average, and was up to about 1 eV too narrow in ionic ones.", "The remaining notes are on the crystal's structure and ground state.", "The gap in r²SCAN+rVV10 is typically 20 to 30% too narrow, by our tests."], "caution": "Some of these results are doubtful; see the notes after them.", "structure": {"cell": {"a": 4.869, "c": 25.548}, "sites": [["Na", "6c", 0, 0, 0.1384], ["Na", "6c", 0, 0, 0.4193], ["Ba", "3a", 0, 0, 0], ["P", "6c", 0, 0, 0.2528]], "relaxed_in": "r²SCAN+rVV10", "starting_structure": "a calculated one, made by putting other elements into a structure from the Materials Project or the Crystallography Open Database and relaxing it with the learned potential PET-OMat"}, "values": {"refractive_index_at_long_wavelengths": 2.66, "electronic_permittivity": 7.06, "refractive_index_at_589_nm": 3.28, "refractive_index_at_589_nm_by_polarisation": {"across c": 3.21, "along c": 3.41}, "birefringence_at_long_wavelengths": 0.118, "birefringence_at_589_nm": 0.198, "abbe_number": null, "onset_of_direct_absorption_at_1_per_μm_eV": 1.65, "onset_above_band_gap_eV": 0.05, "onset_of_direct_absorption_at_10_per_μm_eV": 2.39, "direct_absorption_at_589_nm_per_μm": 5.5, "efficiency_of_an_ideal_solar_cell_0.5_μm_thick_by_direct_absorption_percent": 28.4}, "ground_state": {"method": "r²SCAN+rVV10", "program": "dft", "energy_above_hull_meV_per_atom": 19, "magnetic_order": "none"}, "notes_on_the_results": {"notes": ["Every transition is moved up by 0.17 eV, which makes the least direct gap 1.62 eV, as in HSE06. The band gap in HSE06 is 1.60 eV, and without phonons nothing is absorbed between the two.", "The transition across r²SCAN+rVV10's least direct gap, at Γ, is allowed: its Kane energy 2|p|²/m is 6.91 eV, as a mean over polarisations (5.3 across c and 10 along c). That is summed over the 3 transitions within about 0.03 eV of the lowest.", "The polarisations' onsets lie close together: their spread, from where one reaches 1 per μm to where all do, is 0.05 eV.", "Up to 9 eV, the mean ε₂, smoothed by 0.1 eV, has peaks of 9.7 at 2.7 eV, 13 at 3.1 eV and 8.3 at 4.8 eV.", "Light of 589 nm lies above the direct gap, so the index there is the real part of a complex one, which we haven't tested and which can change fast with the wavelength. The mean index rises by 0.8451 from 656 to 486 nm, for an Abbe number of 2.7, which doesn't count, since the crystal absorbs at or near those wavelengths.", "Sunlight (AM1.5G) offers 25.4 mA/cm² above the band gap of 1.60 eV, of which a film 500 nm thick on a mirror, with no reflection at its front, absorbs 23.7. With only the radiative loss of a perfect absorber with that gap, a film's efficiency would be 28.4%."]}, "run_times": {"this_property": ["HSE06 single point with band energies (7 atoms, 108 k-points, bands at 3 k-points): 36 s on 16 vCPUs (Intel Xeon).", "r²SCAN+rVV10 single point with independent-particle optics (7 atoms, 108 k-points, 66 bands, k·p interpolation between the k-points): 27 s on 4 vCPUs (Intel Xeon).", "r²SCAN+rVV10 single point with independent-particle optics (7 atoms, 108 k-points, 1 k-point for the optics, 17 empty bands): 13 s on 4 vCPUs (Intel Xeon).", "Together these used 12 vCPU-minutes."]}}